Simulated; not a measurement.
{"material": "HfO2 with Gd on 6.25% of the cation sites and Nb on 6.25% of the cation sites, stress-free", "wanted": "its permittivity, stiffness and piezoelectric constants", "series": ["Fluorite oxides with 2 Gd on cation sites and 2 Nb on cation sites, in a cell of 32 formula units, stress-free: the host changes", "HfO2 with 2 X on cation sites and 2 Nb on cation sites, in a cell of 32 formula units, stress-free: the element X changes", "HfO2 with n Gd on cation sites and n Nb on cation sites, in a cell of 32 formula units, stress-free: the number n changes"], "method": "Plane-wave PAW DFT in our DFT code, at 0 K, in a neutral periodic cell of 32 formula units, Hf28Gd2Nb2O64, with a smooth cutoff centred at 570 eV (510 in HSE06). Structures were searched with the learned potential PET-MAD, and relaxed on the forces of r²SCAN+rVV10. The cations are in one fixed quasi-random arrangement. The search for the tetragonal phase leans against forms in which Hf and Zr lose their eighth bond, so such a form can lie lower. The cell's edges are relaxed and its angles held, but for the monoclinic one. The 4f shell of Gd is held in the core. Values in r²SCAN, PBEsol, LDA and HSE06 are each relaxed again in that functional, on its own lattice. Gaps are between the last filled and the first empty level on four k-points that include Γ, after a search for lower electronic states. Optical permittivities and Born charges are by perturbation theory, on k-points that our DFT code refines. The ions' harmonic response, the stiffness and the Berry phases are by finite differences on the k-point (¼, ¼, ¼), and in HSE06 on those four points.", "definitions": "Permittivities are relative and at fixed strain, stiffnesses are at fixed field, and piezoelectric constants are the proper ones. All are those of one domain, with no part from moving walls, hopping defects or a change of phase. Axes 1, 2 and 3 are x, y and z, which lie along or near each cell's a, b and c. In the polar phase a is the long axis, and c points along the polarisation as counted from the fluorite structure. The tetragonal phase has a cell like the fluorite's, and its fourfold axis is that of its largest shift, which is usually a. d33f is along c, with the plane across it clamped. A mean is a third of the trace. The effective polar frequency is that at which one vibration with all the Born charges' strength would give the ions' part of the permittivity. The shifts are means along axis 3, for a field or a strain along it, and linearity is tested only there. Coordinations are Hoppe's effective ones.", "known_errors": ["Mean errors of r²SCAN+rVV10 against measurements at room temperature, with marks that were set beforehand: monoclinic and polar fluorites' static permittivity, 17% on 4 values (mark 25%); bulk yttria-stabilised zirconia's static permittivity, 21% on 4 values (mark 20%) and 44% on 1 change with doping, which misses; doped tetragonal and cubic films' static permittivity, 41% on 6 values (mark 25%), which misses; yttria-stabilised zirconia's optical permittivity, 9% on 1 value (mark 10%).", "For HfO2 and its alloys alone, the sizes were off by these amounts: static permittivity −31 to +145% (8 values).", "For ZrO2 and its alloys alone, the sizes were off by these amounts: static permittivity −11 to +27% (6 values); optical permittivity +9% (1 value).", "Laboratories differ by up to about half on these permittivities. Stiffnesses, piezoelectric constants, strained films and uncompensated vacancies weren't checked against measurements.", "Against denser k-meshes, in one or two doped cells, the semilocal permittivities, stiffnesses and e33 moved by 0.2% at most, and the shears' e by under 2%, but the one k-point splits tetragonal HfO2's two equal principal values by up to 6%.", "In 16 polar cells VASP, along our DFT code's patterns of shifts, differed on average by 2.9% in the ions' part of ε33, 3.7% in e33 and 0.6% in C33.", "In 3 doped hafnias, the standard deviation between two or three quasi-random arrangements was 0 to 2% in the monoclinic phase's mean static permittivity, 1 to 5% in the polar one's, 18 to 39% in the tetragonal one's and 7 to 43% in e33.", "In 5 doped zirconias, the standard deviation between two or three quasi-random arrangements was 0 to 1% in the monoclinic phase's mean static permittivity, 1 to 10% in the polar one's, 2 to 7% in the tetragonal one's and 3 to 32% in e33."], "doubts": ["Some of these results are doubtful; see the notes after them."], "phases": {"polar orthorhombic (Pca2₁)": {"mean_static_permittivity": {"r²SCAN+rVV10": 22.4, "r²SCAN": 23.2, "PBEsol": 23.8, "LDA": 22.4, "HSE06": 22.5}, "static_permittivity_11_22_33": {"r²SCAN+rVV10": [19.8, 24.5, 22.8], "r²SCAN": [20.3, 25.6, 23.8], "PBEsol": [21.1, 26.5, 23.7], "LDA": [20.0, 25.0, 22.2], "HSE06": [19.5, 24.6, 23.3]}, "mean_optical_permittivity": {"r²SCAN+rVV10": 4.83, "r²SCAN": 4.8, "PBEsol": 5.25, "LDA": 5.27, "HSE06": 4.49}, "e33_C_per_m2": {"r²SCAN+rVV10": -1.51, "r²SCAN": -1.39, "PBEsol": -1.42, "LDA": -1.56, "HSE06": -1.39}, "e31_C_per_m2": {"r²SCAN+rVV10": -1.76, "r²SCAN": -2.08, "PBEsol": -1.7, "LDA": -1.37, "HSE06": -2.16}, "e32_C_per_m2": {"r²SCAN+rVV10": -1.55, "r²SCAN": -1.58, "PBEsol": -1.49, "LDA": -1.42, "HSE06": -1.54}, "e15_C_per_m2": {"r²SCAN+rVV10": -0.25, "r²SCAN": -0.32, "PBEsol": -0.24, "LDA": -0.17, "HSE06": -0.34}, "e24_C_per_m2": {"r²SCAN+rVV10": 0.7, "r²SCAN": 0.7, "PBEsol": 0.74, "LDA": 0.77, "HSE06": 0.6}, "d33_pm_per_V": {"r²SCAN+rVV10": -2.4, "r²SCAN": -1.8, "PBEsol": -2.2, "LDA": -2.9, "HSE06": -1.7}, "d31_pm_per_V": {"r²SCAN+rVV10": -3.1, "r²SCAN": -4.6, "PBEsol": -3.1, "LDA": -1.6, "HSE06": -5.2}, "d32_pm_per_V": {"r²SCAN+rVV10": -1.9, "r²SCAN": -1.8, "PBEsol": -1.9, "LDA": -1.9, "HSE06": -1.6}, "d15_pm_per_V": {"r²SCAN+rVV10": -2.6, "r²SCAN": -3.6, "PBEsol": -2.8, "LDA": -1.7, "HSE06": -4.0}, "d24_pm_per_V": {"r²SCAN+rVV10": 7.6, "r²SCAN": 7.7, "PBEsol": 8.6, "LDA": 8.4, "HSE06": 6.5}, "d33f_pm_per_V": {"r²SCAN+rVV10": -3.93, "r²SCAN": -3.59, "PBEsol": -3.85, "LDA": -4.08, "HSE06": -3.53}, "C11_C22_C33_GPa": {"r²SCAN+rVV10": [386, 404, 388], "r²SCAN": [358, 401, 391], "PBEsol": [370, 386, 373], "LDA": [411, 407, 386], "HSE06": [347, 407, 398]}, "C23_C13_C12_GPa": {"r²SCAN+rVV10": [131, 115, 150], "r²SCAN": [129, 105, 137], "PBEsol": [128, 114, 146], "LDA": [138, 132, 167], "HSE06": [129, 99, 132]}, "C44_C55_C66_GPa": {"r²SCAN+rVV10": [94, 93, 134], "r²SCAN": [91, 86, 128], "PBEsol": [87, 87, 126], "LDA": [92, 96, 137], "HSE06": [94, 84, 126]}, "Hill_bulk_and_shear_moduli_GPa": {"r²SCAN+rVV10": [219, 114], "r²SCAN": [210, 111], "PBEsol": [212, 107], "LDA": [230, 114], "HSE06": [207, 111]}, "gap_eV": {"r²SCAN+rVV10": 3.54, "r²SCAN": 3.54, "PBEsol": 3.12, "LDA": 3.15, "HSE06": 4.75}, "lattice_constants_A": {"r²SCAN+rVV10": [5.245, 5.037, 5.061], "r²SCAN": [5.262, 5.05, 5.077], "PBEsol": [5.241, 5.036, 5.058], "LDA": [5.193, 4.996, 5.014], "HSE06": [5.26, 5.052, 5.079]}, "what_explains_them_in_r²SCAN+rVV10": {"volume_per_cation_site_A3": 33.43, "density_g_per_cm3": 10.124, "by_element": {"Gd": {"coordination": 6.8, "bond_A": 2.285, "bader_charge_e": 2.21, "mean_born_charge_e": 4.05, "shift_against_O_pm_per_MV_per_cm": 0.85, "shift_against_O_pm_per_percent_of_strain": -1.84}, "Hf": {"coordination": 6.7, "bond_A": 2.132, "bader_charge_e": 2.73, "mean_born_charge_e": 5.23, "shift_against_O_pm_per_MV_per_cm": 0.72, "shift_against_O_pm_per_percent_of_strain": -1.06}, "Nb": {"coordination": 6.5, "bond_A": 2.044, "bader_charge_e": 2.88, "mean_born_charge_e": 6.17, "shift_against_O_pm_per_MV_per_cm": 0.76, "shift_against_O_pm_per_percent_of_strain": -1.06}, "O": {"coordination": 3.4, "bond_A": 2.129, "bader_charge_e": -1.35, "mean_born_charge_e": -2.61}}, "largest_shear_stress_that_the_held_shape_leaves_GPa": 0.6, "anions'_mean_polar_shift_A": 0.286, "effective_polar_frequency_per_cm": 302, "ions'_part_of_the_permittivity_33": {"linear": 18.1, "between fields of ±1 MV/cm": 18.1}, "with_the_ions_clamped": {"e33_C_per_m2": 0.63, "C33_GPa": 446}, "ions'_part_of_e33_C_per_m2": {"linear": -2.14, "between strains of ±0.5%": -2.14}}}, "tetragonal (P4₂/nmc)": {"mean_static_permittivity": {"r²SCAN+rVV10": 40.4, "r²SCAN": 47.0, "PBEsol": 40.5, "LDA": 45.8, "HSE06": 39.3}, "static_permittivity's_principal_values": {"r²SCAN+rVV10": [20.5, 49.9, 50.9], "r²SCAN": [20.4, 47.8, 72.8], "PBEsol": [21.8, 48.4, 51.3], "LDA": [21.9, 48.7, 66.7], "HSE06": [20.5, 41.8, 55.8]}, "mean_optical_permittivity": {"r²SCAN+rVV10": 4.81, "r²SCAN": 4.78, "PBEsol": 5.22, "LDA": 5.29, "HSE06": 4.48}, "Hill_bulk_and_shear_moduli_GPa": {"r²SCAN+rVV10": [198, 54]}, "gap_eV": {"r²SCAN+rVV10": 3.79, "r²SCAN": 3.8, "PBEsol": 3.4, "LDA": 3.19, "HSE06": 5.04}, "lattice_constants_A": {"r²SCAN+rVV10": [5.188, 5.088, 5.073], "r²SCAN": [5.214, 5.099, 5.085], "PBEsol": [5.178, 5.086, 5.072], "LDA": [5.103, 5.04, 5.016], "HSE06": [5.204, 5.1, 5.085]}, "share_of_Hf_and_Zr_with_eight_bonds_of_those_that_vacancies_allow": {"r²SCAN+rVV10": 0.68, "r²SCAN": 0.64, "PBEsol": 0.64, "LDA": 1.0, "HSE06": 0.64}, "what_explains_them_in_r²SCAN+rVV10": {"volume_per_cation_site_A3": 33.47, "density_g_per_cm3": 10.111, "by_element": {"Gd": {"coordination": 7.7, "bond_A": 2.334, "bader_charge_e": 2.22, "mean_born_charge_e": 4.06, "shift_against_O_pm_per_MV_per_cm": 3.14}, "Hf": {"coordination": 6.6, "bond_A": 2.135, "bader_charge_e": 2.74, "mean_born_charge_e": 5.28, "shift_against_O_pm_per_MV_per_cm": 2.57}, "Nb": {"coordination": 4.5, "bond_A": 1.924, "bader_charge_e": 2.84, "mean_born_charge_e": 5.97, "shift_against_O_pm_per_MV_per_cm": 2.32}, "O": {"coordination": 3.2, "bond_A": 2.127, "bader_charge_e": -1.36, "mean_born_charge_e": -2.62}}, "largest_shear_stress_that_the_held_shape_leaves_GPa": 0.6, "anions'_mean_tetragonal_shift_along_a_b_c_A": [0.27, 0.09, 0.04], "effective_polar_frequency_per_cm": 211, "ions'_part_of_the_permittivity_33": {"linear": 45.0, "between fields of ±1 MV/cm": 60.9}}}, "monoclinic (P2₁/c)": {"mean_static_permittivity": {"r²SCAN+rVV10": 18.5, "r²SCAN": 18.9, "PBEsol": 19.4, "LDA": 18.5, "HSE06": 18.3}, "static_permittivity's_principal_values": {"r²SCAN+rVV10": [14.8, 19.5, 21.1], "r²SCAN": [15.3, 19.8, 21.6], "PBEsol": [15.7, 20.3, 22.3], "LDA": [14.8, 19.3, 21.3], "HSE06": [15.0, 19.0, 20.8]}, "mean_optical_permittivity": {"r²SCAN+rVV10": 4.69, "r²SCAN": 4.65, "PBEsol": 5.07, "LDA": 5.1, "HSE06": 4.34}, "Hill_bulk_and_shear_moduli_GPa": {"r²SCAN+rVV10": [177, 98]}, "gap_eV": {"r²SCAN+rVV10": 3.47, "r²SCAN": 3.43, "PBEsol": 3.03, "LDA": 3.07, "HSE06": 4.61}, "lattice_constants_A": {"r²SCAN+rVV10": [5.267, 5.103, 5.204], "r²SCAN": [5.31, 5.129, 5.199], "PBEsol": [5.282, 5.111, 5.194], "LDA": [5.222, 5.062, 5.159], "HSE06": [5.32, 5.141, 5.188]}, "what_explains_them_in_r²SCAN+rVV10": {"angles_deg": [90.0, 90.0, 99.1], "volume_per_cation_site_A3": 34.53, "density_g_per_cm3": 9.801, "by_element": {"Gd": {"coordination": 6.8, "bond_A": 2.274, "bader_charge_e": 2.19, "mean_born_charge_e": 4.0, "shift_against_O_pm_per_MV_per_cm": 0.47}, "Hf": {"coordination": 6.7, "bond_A": 2.127, "bader_charge_e": 2.72, "mean_born_charge_e": 5.17, "shift_against_O_pm_per_MV_per_cm": 0.53}, "Nb": {"coordination": 6.4, "bond_A": 2.043, "bader_charge_e": 2.88, "mean_born_charge_e": 6.18, "shift_against_O_pm_per_MV_per_cm": 0.65}, "O": {"coordination": 3.4, "bond_A": 2.127, "bader_charge_e": -1.35, "mean_born_charge_e": -2.58}}, "largest_shear_stress_that_the_held_shape_leaves_GPa": 0.8, "effective_polar_frequency_per_cm": 337, "ions'_part_of_the_permittivity_33": {"linear": 14.6, "between fields of ±1 MV/cm": 14.7}}}}, "changes": {"from": "HfO2, stress-free", "the polar phase's mean static permittivity": {"r²SCAN+rVV10": 1.5, "r²SCAN": 1.6, "PBEsol": 1.5, "LDA": 1.3, "HSE06": 1.7, "methods_agree_on_the_sign": "yes"}, "the polar phase's e33, in C/m²": {"r²SCAN+rVV10": -0.11, "r²SCAN": -0.12, "PBEsol": -0.08, "LDA": -0.09, "HSE06": -0.09, "methods_agree_on_the_sign": "yes"}, "the polar phase's d33 with its plane clamped, in pm/V": {"r²SCAN+rVV10": -0.51, "r²SCAN": -0.49, "PBEsol": -0.43, "LDA": -0.44, "HSE06": -0.42, "methods_agree_on_the_sign": "yes"}, "the tetragonal phase's mean static permittivity": {"r²SCAN+rVV10": -39.2, "r²SCAN": -75.1, "PBEsol": -44.9, "LDA": -10.4, "HSE06": -42.0, "methods_agree_on_the_sign": "yes"}, "the monoclinic phase's mean static permittivity": {"r²SCAN+rVV10": 1.2, "r²SCAN": 1.3, "PBEsol": 1.2, "LDA": 1.0, "HSE06": 1.3, "methods_agree_on_the_sign": "yes"}}, "r²SCAN+rVV10_structure_of_the_polar_phase": {"cell_A": [[10.49, 0.0, 0.0], [0.0, 10.074, 0.0], [0.0, 0.0, 10.123]], "fractional_positions": {"Gd": "0.9885 0.9938 0.9992; 0.4882 0.4966 0.5002", "Hf": "0.9830 0.9914 0.4994; 0.0156 0.7571 0.7478; 0.0147 0.7580 0.2504; 0.9850 0.4909 0.0000; 0.9836 0.4913 0.5003; 0.0172 0.2585 0.7465; 0.0182 0.2601 0.2515; 0.7658 0.9909 0.7510; 0.7661 0.9900 0.2502; 0.7358 0.7601 0.0032; 0.7333 0.7620 0.5026; 0.7665 0.4913 0.2475; 0.7309 0.2579 0.0015; 0.7356 0.2557 0.4978; 0.4828 0.9906 0.9995; 0.4848 0.9916 0.5030; 0.5138 0.7602 0.7502; 0.5165 0.7606 0.2486; 0.4838 0.4923 0.0001; 0.5146 0.2577 0.7501; 0.2650 0.9894 0.7497; 0.2640 0.9902 0.2483; 0.2335 0.7551 0.9974; 0.2315 0.7594 0.4985; 0.2657 0.4891 0.7502; 0.2664 0.4922 0.2498; 0.2333 0.2593 0.0014; 0.2348 0.2585 0.5005", "Nb": "0.7667 0.4907 0.7523; 0.5150 0.2574 0.2514", "O": "0.8626 0.8460 0.8685; 0.8813 0.8557 0.6238; 0.8673 0.8559 0.3761; 0.8737 0.8462 0.1303; 0.9312 0.5821 0.8122; 0.8114 0.5868 0.5772; 0.9310 0.5897 0.3206; 0.8148 0.5864 0.0670; 0.8595 0.3585 0.8716; 0.8845 0.3560 0.6248; 0.8652 0.3569 0.3750; 0.8839 0.3559 0.1239; 0.9272 0.0941 0.8042; 0.8133 0.0880 0.5642; 0.9318 0.0917 0.3190; 0.8057 0.0938 0.0755; 0.6170 0.8877 0.8762; 0.6316 0.9053 0.6261; 0.6171 0.8950 0.3759; 0.6309 0.8971 0.1248; 0.6871 0.6472 0.8164; 0.5696 0.6786 0.5755; 0.6798 0.6545 0.3262; 0.5683 0.6608 0.0681; 0.6174 0.3974 0.8725; 0.6464 0.3898 0.6317; 0.6174 0.3818 0.3641; 0.6307 0.3934 0.1240; 0.6773 0.1556 0.8269; 0.5640 0.1650 0.5674; 0.6776 0.1585 0.3161; 0.5585 0.1645 0.0762; 0.3671 0.8551 0.8757; 0.3827 0.8569 0.6265; 0.3667 0.8607 0.3750; 0.3855 0.8549 0.1238; 0.4347 0.5900 0.8184; 0.3066 0.5958 0.5768; 0.4281 0.5947 0.3046; 0.3147 0.5851 0.0638; 0.3684 0.3556 0.8777; 0.3760 0.3471 0.6297; 0.3670 0.3466 0.3670; 0.3874 0.3521 0.1273; 0.4325 0.0888 0.8186; 0.3157 0.0871 0.5658; 0.4382 0.0968 0.3141; 0.3141 0.0868 0.0673; 0.1242 0.8854 0.8666; 0.1312 0.8947 0.6223; 0.1143 0.8959 0.3735; 0.1407 0.8846 0.1295; 0.1777 0.6522 0.8216; 0.0600 0.6633 0.5659; 0.1810 0.6591 0.3207; 0.0619 0.6612 0.0670; 0.1147 0.3906 0.8756; 0.1316 0.3964 0.6247; 0.1179 0.3952 0.3766; 0.1344 0.4027 0.1251; 0.1805 0.1561 0.8234; 0.0669 0.1614 0.5678; 0.1843 0.1583 0.3205; 0.0712 0.1744 0.0777"}}, "notes_on_the_results": {"doubts": ["In r²SCAN+rVV10, r²SCAN, PBEsol and HSE06 the tetragonal cell has distorted with the cell's own period, and only 64 to 68% of the Hf and Zr that could have eight bonds keep them. That can halve its permittivity. The other methods are in a less distorted form.", "The tetragonal phase's ions don't respond linearly to fields of ±1 MV/cm in r²SCAN+rVV10, so its linear values may hold only for much smaller ones."]}, "run_times": ["one phase's search with PET-MAD, and its r²SCAN+rVV10 relaxations in our DFT code, 6 runs (96 atoms): 247 to 501 s each on 8 vCPUs (AMD EPYC).", "r²SCAN+rVV10 relaxations and responses to fields and strains, for 3 phases, in our DFT code (96 atoms): 4,859 s on 16 vCPUs (AMD EPYC).", "the phases relaxed again in r²SCAN, in our DFT code, with steps from PET-MAD (96 atoms): 251 s on 8 vCPUs (AMD EPYC).", "r²SCAN relaxations and responses to fields and strains, for 3 phases, in our DFT code (96 atoms): 2,598 s on 16 vCPUs (AMD EPYC).", "the phases relaxed again in PBEsol, in our DFT code, with steps from PET-MAD (96 atoms): 170 s on 8 vCPUs (AMD EPYC).", "PBEsol relaxations and responses to fields and strains, for 3 phases, in our DFT code (96 atoms): 3,455 s on 16 vCPUs (Intel Xeon).", "the phases relaxed again in LDA, in our DFT code, with steps from PET-MAD (96 atoms): 230 s on 8 vCPUs (AMD EPYC).", "LDA relaxations and responses to fields and strains, for 3 phases, in our DFT code (96 atoms): 1,929 s on 16 vCPUs (AMD EPYC).", "HSE06 relaxations and responses to fields and strains, for 3 phases, in our DFT code (96 atoms): 564 s on one H200."]}